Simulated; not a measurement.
{"material": "TaIr on 6H-SiC(000-1)", "family": "contacts to silicon carbide", "design": {"semiconductor": "6H-SiC", "face": "(000-1)", "contact": "TaIr"}, "name": "TaIr on 6H-SiC(000-1)", "semiconductor": "6H-SiC", "semiconductor_face": "(000-1)", "contact": "TaIr", "contact_structure": "relaxed from COD 1523600", "contact_space_group": "Pmma", "spin": "none, so any magnetic order is left out", "terminating_element": null, "segregated_element": null, "method": "Periodic cells of alternating semiconductor and contact, each with two interfaces and its own orientation of the contact, which takes the strain. The learned potential PET-MAD chose each cell's endings and arrangement. Our DFT code then relaxed all but the semiconductor's middle in r²SCAN (PAW, 480 eV). A barrier joins r²SCAN's Fermi level to the bulk's HSE06 band edges through the electrostatic potential in that middle, with spin–orbit coupling in the valence edge. It is the named face's, and the interface energy is the mean of that face's and the opposite one's. The interface energy is against the bulk semiconductor and the strained contact, whose strain energy is the learned potential's, at the chemical potentials given, which are in the middle of any range that is left free, and against the pure element for any added atoms. That with no reservoir has each cell at the potentials that favour it least, of those that the two crystals allow. A relaxation has settled once its forces are under 0.12 eV/Å and the next step promises under 0.03 eV, or once they are under 0.35 eV/Å and two steps have gained under 0.03 eV.", "check_against_measurements": {"summary": "This method failed its comparison with measurements on such contacts. Against 8 published barriers of cleanly laid or reacted contacts on bare 6H-SiC, it was 0.39 eV off (root mean square), and 0.18 eV too high on average. Seven more, on oxygen-covered 3C-SiC, were 0.71 eV too low. Over all 15, the difference between two contacts was 0.51 eV off, which is worse than the 0.41 eV of predicting none, and had the right sign in only 12 of 23 pairs that differ by 0.2 eV or more. Most compounds, and interface energies, are unchecked. The calculated gaps are 0.11 to 0.14 eV under the measured ones in Hara's thesis (Kyoto University). So these values are this method's, and aren't known to be a real contact's.", "properties": {}}, "notes": ["with one cell, the barrier is that of the arrangement found, and another search could give a different one", "on this polar face the barrier is rough, as the potential's slope in the semiconductor's middle is followed in a straight line to the face", "every interface is clean and at 0 K; the search lets the outer 3 to 4 Å of each crystal mix, which for a reactive metal can take up most or all of the contact, as that may be only 11 Å thick", "the search is short and can miss the lowest arrangement, and the barriers have no image lowering or band bending", "the k-mesh is shifted to leave out the zone's centre, so states at a band's very edge aren't sampled; a negative barrier means that the Fermi level lies in the band, and its size is rough", "VASP supplied the band edges' small steps from the k-mesh to the true extrema, and the spin–orbit shift", "the search could add or remove outer atoms, so the element that meets the contact needn't be the one that usually ends this face"], "electron_barrier_eV": 0.74, "hole_barrier_eV": 2.17, "hse06_band_gap_eV": 2.91, "interface_energy_J_per_m2": 1.24, "interface_energy_with_no_reservoir_J_per_m2": 1.8, "values_are": "means over the cells", "cells_without_a_result": 0, "barrier_standard_error_eV": 0.27, "barrier_standard_error_is": "from the 0.27 eV by which such a contact's cells usually scatter", "chemical_potentials_against_the_elements_eV": {"Si": -0.36, "C": -0.36, "Ta": -0.64, "Ir": -0.64}, "cells": [{"contact_face": "(100)", "contact_strains_percent": [-4.4, -6.9], "area_angstrom2": 24.6, "formula": "C24Ir12Si27Ta11", "electron_barrier_eV": 0.74, "hole_barrier_eV": 2.17, "interface_energy_J_per_m2": 1.24, "rough_electron_barrier_at_the_opposite_face_eV": 0.92, "k_mesh": [6, 6, 1], "largest_force_eV_per_angstrom": 0.118, "relaxation_settled": true, "thickest_mixed_layer_angstrom": 0.0, "contact_atoms": 23, "contact_atoms_over_3.6_angstrom_from_the_semiconductors": 16, "structure_from_the_learned_potential": {"lattice_angstrom": [[4.615, 2.664, 0.0], [-4.615, 2.664, 0.0], [2.453, 0.168, 36.504]], "species": ["Ta", "Ta", "Ir", "Ir", "Ir", "Ir", "Ta", "Ta", "Si", "Si", "Si", "C", "C", "C", "Si", "Si", "Si", "C", "C", "C", "Si", "Si", "Si", "C", "C", "C", "Si", "Si", "Si", "C", "C", "C", "Si", "Si", "Si", "C", "C", "C", "Si", "Si", "Si", "C", "C", "C", "Si", "Si", "Si", "C", "C", "C", "Si", "Si", "Si", "C", "C", "C", "Si", "Si", "Si", "Ir", "Ir", "Ta", "Ir", "Ta", "Ta", "Ir", "Ta", "Ta", "Ir", "Ir", "Ir", "Ir", "Ta", "Ta"], "cartesian_positions_angstrom": [[-3.634, 3.01, -15.43], [-1.347, 1.643, -15.431], [0.963, 2.997, -14.928], [-1.309, 4.312, -14.848], [-2.507, 2.296, -12.955], [-0.166, 1.024, -12.956], [2.143, 2.312, -12.663], [-0.185, 3.659, -12.357], [0.009, 1.665, -10.469], [-2.973, 1.825, -10.472], [3.047, 1.795, -10.253], [0.029, 3.538, -9.862], [-3.084, 3.541, -9.711], [-1.53, 0.902, -9.71], [0.009, 3.549, -7.917], [-1.54, 0.9, -7.845], [1.528, 0.884, -7.846], [-1.528, 2.678, -7.254], [1.53, 2.67, -7.254], [-0.006, 5.315, -7.254], [-1.53, 2.67, -5.35], [0.0, -0.008, -5.351], [1.535, 2.667, -5.351], [1.539, 0.887, -4.727], [-1.537, 0.888, -4.727], [0.002, 3.552, -4.716], [1.538, 0.888, -2.831], [-1.538, 0.888, -2.831], [0.0, 3.553, -2.831], [0.0, 1.776, -2.204], [1.538, 4.441, -2.204], [-1.538, 4.441, -2.204], [0.0, 1.776, -0.317], [1.538, 4.441, -0.317], [-1.538, 4.441, -0.317], [-1.538, 2.664, 0.307], [0.0, 0.0, 0.307], [1.538, 2.664, 0.307], [-1.538, 2.664, 2.2], [0.0, 0.0, 2.2], [1.538, 2.664, 2.2], [0.0, 1.776, 2.831], [1.538, 4.441, 2.831], [-1.538, 4.441, 2.831], [0.002, 1.773, 4.711], [1.538, 4.44, 4.711], [-1.54, 4.439, 4.711], [1.54, 0.885, 5.359], [-1.539, 0.888, 5.346], [-0.002, 3.55, 5.346], [-1.539, 0.889, 7.22], [-0.004, 3.548, 7.22], [-3.071, 3.546, 7.241], [1.537, 2.667, 7.849], [-0.006, 5.323, 7.85], [-1.53, 2.656, 7.881], [1.474, 2.704, 9.702], [4.548, 2.7, 9.704], [-1.423, 2.596, 9.755], [-3.114, 1.826, 11.244], [3.011, 1.777, 11.243], [0.159, 1.693, 11.666], [-2.659, 3.318, 13.591], [-0.309, 4.595, 13.828], [2.023, 3.305, 13.836], [-0.346, 1.974, 14.157], [-1.461, 2.695, 16.346], [0.918, 1.32, 16.317], [3.227, 2.724, 16.411], [0.884, 3.994, 16.283], [0.02, 2.51, 18.573], [-2.276, 3.873, 18.614], [2.339, 3.842, 19.09], [0.036, 5.164, 19.067]]}, "structure_relaxed_in_r2scan": {"lattice_angstrom": [[4.615, 2.664, 0.0], [-4.615, 2.664, 0.0], [2.587, 0.311, 36.438]], "species": ["Ta", "Ta", "Ir", "Ir", "Ir", "Ir", "Ta", "Ta", "Si", "Si", "Si", "C", "C", "C", "Si", "Si", "Si", "C", "C", "C", "Si", "Si", "Si", "C", "C", "C", "Si", "Si", "Si", "C", "C", "C", "Si", "Si", "Si", "C", "C", "C", "Si", "Si", "Si", "C", "C", "C", "Si", "Si", "Si", "C", "C", "C", "Si", "Si", "Si", "C", "C", "C", "Si", "Si", "Si", "Ir", "Ir", "Ta", "Ir", "Ta", "Ta", "Ir", "Ta", "Ta", "Ir", "Ir", "Ir", "Ir", "Ta", "Ta"], "cartesian_positions_angstrom": [[-3.569, 3.038, -15.436], [-1.318, 1.62, -15.414], [0.995, 2.992, -14.983], [-1.261, 4.296, -14.87], [-2.489, 2.285, -12.98], [-0.122, 1.045, -12.956], [2.194, 2.318, -12.707], [-0.16, 3.666, -12.27], [0.029, 1.626, -10.495], [-2.93, 1.834, -10.491], [3.007, 1.821, -10.272], [0.024, 3.544, -9.915], [-3.083, 3.525, -9.684], [-1.514, 0.917, -9.684], [0.011, 3.55, -7.93], [-1.534, 0.905, -7.837], [1.53, 0.881, -7.838], [-1.523, 2.681, -7.242], [1.532, 2.672, -7.25], [-0.004, 5.312, -7.244], [-1.529, 2.673, -5.35], [-0.001, -0.01, -5.35], [1.532, 2.67, -5.354], [1.538, 0.89, -4.724], [-1.538, 0.89, -4.724], [0.002, 3.553, -4.709], [1.538, 0.888, -2.831], [-1.538, 0.888, -2.831], [0.0, 3.553, -2.831], [0.0, 1.776, -2.204], [1.538, 4.441, -2.204], [-1.538, 4.441, -2.204], [0.0, 1.776, -0.317], [1.538, 4.441, -0.317], [-1.538, 4.441, -0.317], [-1.538, 2.664, 0.307], [0.0, 0.0, 0.307], [1.538, 2.664, 0.307], [-1.538, 2.664, 2.2], [0.0, 0.0, 2.2], [1.538, 2.664, 2.2], [0.0, 1.776, 2.831], [1.538, 4.441, 2.831], [-1.538, 4.441, 2.831], [-0.012, 1.77, 4.718], [1.518, 4.436, 4.718], [-1.556, 4.428, 4.718], [1.52, 0.879, 5.366], [-1.558, 0.879, 5.32], [-0.018, 3.543, 5.355], [-1.576, 0.868, 7.187], [-0.032, 3.53, 7.249], [-3.111, 3.535, 7.268], [1.515, 2.657, 7.864], [-0.057, 5.311, 7.85], [-1.57, 2.624, 7.859], [1.661, 2.796, 9.752], [4.3, 2.769, 9.707], [-1.511, 2.341, 9.72], [-3.35, 1.992, 11.238], [3.029, 1.472, 11.273], [0.254, 1.85, 11.63], [-2.603, 3.171, 13.737], [-0.293, 4.488, 13.627], [2.068, 3.198, 13.621], [-0.294, 1.84, 14.132], [-1.264, 2.87, 16.322], [1.115, 1.523, 16.271], [3.416, 2.93, 16.397], [1.046, 4.158, 15.963], [0.268, 2.798, 18.517], [-2.074, 4.077, 18.582], [2.574, 4.064, 18.976], [0.264, 5.399, 18.905]]}}], "notes_on_the_results": {"notes": ["the search could add or remove atoms at the chemical potentials given, as if from a reservoir, and the interface energy includes what that gained; had the two crystals been their only source, with pure elements left over, the same cells would give 1.80 J/m², or less if those elements reacted in turn"]}, "run_times": ["structure search with the learned potential PET-MAD (74 atoms): 411 s on 16 vCPUs (AMD EPYC).", "r²SCAN relaxation in our DFT code (74 atoms): 241 s on 16 vCPUs (Intel Xeon).", "r²SCAN single point in our DFT code (74 atoms): 291 s on 16 vCPUs (Intel Xeon)."]}